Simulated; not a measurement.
{"formula": "CuNi2Te3", "space_group": "P2_1/m", "property": "electric field gradients and quadrupole couplings", "method": {"name": "r²SCAN+rVV10", "program": "our DFT code", "known_error": "In our tests on 74 crystals, 83 quadrupole couplings of various elements lay typically 10% from the measured ones, and within 25% four times in five, though small ones can be far off."}, "notes": ["The gradients are for atoms at rest. Vzz is the tensor's principal value of largest size. A coupling is the size of eQVzz/h, for the isotope's tabulated quadrupole moment Q (Stone, IAEA, INDC(NDS)-0833, 2021). A site's number counts its element's sites in the structure's order.", "Spin–orbit coupling is left out, which can move the gradients at and beside Te. In our tests it moved some heavy elements' by next to nothing, and Bi's in Bi₂Se₃ by over half."], "caution": "Some of these results are doubtful; see the notes after them.", "values": {"sites": {"Cu": {"Vzz_1e21_V_per_m2": 1.44, "asymmetry": 0.01, "Vzz_axis": "at 37° to its shortest bond (to Te)", "isotope": "63Cu", "quadrupole_coupling_size_MHz": 7.66, "highest_NQR_line_MHz": 3.83}, "Ni1": {"Vzz_1e21_V_per_m2": 2.08, "asymmetry": 0.52, "isotope": "61Ni", "quadrupole_coupling_size_MHz": 8.16, "highest_NQR_line_MHz": 4.26}, "Ni2": {"Vzz_1e21_V_per_m2": -4.34, "asymmetry": 0.07, "isotope": "61Ni", "quadrupole_coupling_size_MHz": 17.0, "highest_NQR_line_MHz": 8.51}, "Te1": {"Vzz_1e21_V_per_m2": -17.3, "asymmetry": 0.12}, "Te2": {"Vzz_1e21_V_per_m2": -16.4, "asymmetry": 0.39}, "Te3": {"Vzz_1e21_V_per_m2": -15.0, "asymmetry": 0.89}}}, "structure": {"cell": {"a": 7.494, "b": 3.603, "c": 9.835, "beta": 107.2}, "sites": [["Cu", "2e", 0.1037, 0.25, 0.0872], ["Ni", "2e", 0.5433, 0.25, 0.4278], ["Ni", "2e", 0.7145, 0.25, 0.7036], ["Te", "2e", 0.0743, 0.25, 0.818], ["Te", "2e", 0.2269, 0.25, 0.4782], ["Te", "2e", 0.4556, 0.25, 0.1716]], "relaxed_in": "r²SCAN+rVV10", "starting_structure": "a calculated one from the Open Quantum Materials Database"}, "ground_state": {"method": "r²SCAN+rVV10", "program": "our DFT code", "energy_above_hull_meV_per_atom": 75, "magnetic_order": "none"}, "notes_on_the_results": {"notes": ["By Löwdin's projections, Cu's d orbitals hold 9.74 electrons, and dxy + dx²−y² − (dxz + dyz)/2 − dz² is +0.06, with z along the axis of Vzz. These counts move charge from anions to cations, so they compare only between sites with like neighbours, and to about 0.03 electron. A positive imbalance makes Vzz more positive, but uneven p orbitals, which aren't counted, often outweigh it.", "The gradient at Ni1 and Ni2 is less sure than the known error says. In our repeats of gradients over 0.3 × 10²¹ V/m² that passed our other checks, our DFT code's and VASP's sizes differed by over a quarter at 17 of 48 sites of Ni and 12 of 44 of Ir, against 4% of all others.", "At Ni1, Ni2, Te1, Te2 and Te3, a coarser mesh of k-points may change the gradient by up to a quarter, or by 0.04 × 10²¹ V/m² where it is small.", "Where the asymmetry is near 1, Vzz's sign and axis say little."]}, "run_times": {"this_property": ["Our DFT code, r²SCAN+rVV10 single point with electric field gradients, 2 runs (12 atoms): 19 s (336 k-points) and 23 s (770 k-points) on 16 vCPUs.", "Our DFT code, r²SCAN+rVV10 single point (12 atoms, 336 k-points): 29 s on 16 vCPUs (Intel Xeon).", "Together these used 19 vCPU-minutes."]}}